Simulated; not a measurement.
{"formula": "Ca3Ni2In3", "space_group": "C2/m", "property": "orbital make-up of the electronic states", "method": {"name": "r²SCAN, with Löwdin's projections of the states", "program": "our DFT code", "known_error": "In our tests on 61 crystals, our DFT code and VASP agreed within 0.05 eV on a centre and 1 point on a share nine times in ten, but another choice of orbitals often changes a share by 10 to 60% of itself, and typically moves a centre by 0.1 eV, or by 0.3 for an early metal's d and 0.7 for a metal's p."}, "notes": ["Our DFT code projects the states on free atoms' orbitals, made orthogonal by Löwdin's method, and our own script averages over energy, so counts and shares are approximate.", "A shell's centre is the mean energy of the middle 80% of its filled states, over all its element's atoms, and its marks are the means around their 10% and 90% points. Its count includes its share of the bonds, so a formally empty shell has one too.", "Energies are from the Fermi level, and states are counted down to −12 eV, or −17 for In 5s and In 5p. A shell may have gaps between its marks, so its centre is a mean and needn't be a level. Weight in a distant band can pull a mark far out, and the centre too.", "Densities of states are of both spins, and are converged to about 5%, except beside narrow peaks and in dips. Those at the Fermi level are averaged over about 0.1 eV, so beside a steep edge they take in its tail.", "The rest of the states lies in shells that aren't named, such as most elements' outer s, or in no orbital, as between the atoms. Most metals' empty p shells aren't projected on, so their neighbours' counts and shares take in part of that weight.", "The empty d shell of Ca is projected on for the shares, and not for the counts.", "The d shell of Ca is wide enough to take in part of the neighbours' states, so its weight at the Fermi level can be too high.", "These states are calculated without spin–orbit coupling, which would split In 5p."], "structure": {"cell": {"a": 17.438, "b": 4.206, "c": 5.254, "beta": 99.72}, "sites": [["Ca", "2a", 0, 0, 0], ["Ca", "4i", 0.1622, 0, 0.577], ["Ni", "4i", 0.2255, 0, 0.0854], ["In", "2d", 0, 0.5, 0.5], ["In", "4i", 0.3586, 0, 0.9264]], "relaxed_in": "r²SCAN", "starting_structure": "a calculated one from the Alexandria database"}, "values": {"filled_shells": {"Ni 3d": {"electrons_per_atom": 9.0, "centre_eV": -1.67, "lower_mark_eV": -2.6, "upper_mark_eV": -0.8}, "In 5s": {"electrons_per_atom": 1.5, "centre_eV": -5.49, "lower_mark_eV": -7.2, "upper_mark_eV": -2.1}, "In 5p": {"electrons_per_atom": 2.7, "centre_eV": -1.97, "lower_mark_eV": -4.6, "upper_mark_eV": -0.4}}, "states_at_the_fermi_level_per_eV_per_atom": 0.45, "mean_states_per_eV_per_atom_in_ranges_from_the_fermi_level": {"−1.5 to 0 eV": 1.03, "−0.3 to 0 eV": 0.51, "0 to 0.3 eV": 0.44, "0 to 1.5 eV": 0.49}, "shares_at_the_fermi_level_percent": {"In 5p": 40, "Ni 3d": 26, "Ca 3d": 21, "In 5s": 4, "the rest": 9}, "states_at_the_fermi_level_per_eV_per_atom_of_its_element": {"Ca 3d": 0.25, "Ni 3d": 0.46, "In 5s": 0.045, "In 5p": 0.48}}, "ground_state": {"method": "r²SCAN", "program": "our DFT code", "energy_above_hull_meV_per_atom": 26, "magnetic_order": "none"}, "notes_on_the_results": {"notes": ["Within 1.5 eV of the Fermi level the density of states, per eV and atom and averaged over about 0.1 eV, is highest (1.83) at −1.05 eV. It stays above half of that from −2.53 to −0.78 eV, which reaches beyond those 1.5 eV. Within 1.5 eV of the Fermi level it is lowest (0.42) at +1.15 eV."]}, "run_times": {"this_property": ["Our DFT code, r²SCAN single point with density of states, 2 runs (8 atoms, 567 k-points, 3,328-point k-mesh for the density of states): 56 s each on 16 vCPUs (AMD EPYC).", "Of these, the runs added for the analysis of the shells (methods run: r²SCAN) used 15 vCPU-minutes.", "Of these, the runs added for the analysis of the Fermi level (methods run: r²SCAN) used 15 vCPU-minutes.", "A calculation may also rest on runs that weren't added for it."]}}